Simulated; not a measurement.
{"formula": "VFeZn2", "space_group": "I4/mmm", "property": "optical response and colour of a metal", "method": {"name": "r²SCAN", "program": "dft", "known_error": "In our tests on 21 metals, its reflectance near 633 nm missed the measured one by 4 percentage points in the median, but by 19 to 28 in copper, TiN and AuAl₂, and in an earlier test by 38 in VN."}, "notes": ["The spectrum is that of independent particles, without local fields or spin–orbit coupling. The free electrons' damping isn't calculated, but taken as 0.1 eV. The transitions between bands are smeared by 0.1 eV, and their lifetimes, which would smooth peaks and dips, are left out.", "A reflectance is a flat surface's at normal incidence, and the colour is that of its mirror reflection in daylight. They and ε are means over polarisations. The film is free-standing and has that mean ε, and the sunlight is AM1.5G. The sphere is far smaller than the wavelength, and a value for a range is a mean over photon energy.", "These are the figures of the magnetic order that is given, and can change much with that order. The plasma energy and colour can be far off if the moments are false.", "The lowest plasmon is taken as the first energy at which ε₁ rises through zero with an ε₂ under 2, or under 5 if that zero is sharp. The strongest peak of energy loss can lie far higher. Over 8 eV ε₁ often grazes zero, so the plasmon can be many eV wide, and another zero could have counted. Its energy hasn't been tested against measurement.", "The remaining notes are on the crystal's structure and ground state.", "r²SCAN puts the magnetic metals Cr, Fe and Co too low in energy beside many of their compounds, so one that has been made can seem unstable, most of all where that element is among its competing phases.", "r²SCAN can give a metal moments that are too large, or that the real one lacks, and can choose the wrong order."], "caution": "The crystal's structure or ground state is in some doubt; see the notes after the results.", "structure": {"cell": {"a": 4.209, "c": 11.899}, "sites": [["V", "4e", 0, 0, 0.138], ["Fe", "4d", 0, 0.5, 0.25], ["Zn", "4c", 0, 0.5, 0], ["Zn", "4e", 0, 0, 0.3704]], "relaxed_in": "r²SCAN", "starting_structure": "a calculated one from the Alexandria database"}, "values": {"unscreened_plasma_energy_of_free_electrons_eV": 3.65, "least_unscreened_plasma_energy_over_polarisations_eV": 3.06, "polarisation_of_plasmon_and_onset": "across c", "lowest_plasmon_eV": 15.09, "interband_onset_eV": null, "reflectance_percent": {"450 nm": 49, "550 nm": 52, "633 nm": 51, "650 nm": 51}, "permittivity_at_633_nm": {"ε1": 3.2, "ε2": 20}, "interband_ε2": {"0.5 eV": 62, "0.75 eV": 41, "1 eV": 33, "1.25 eV": 29, "1.5 eV": 25, "2 eV": 20, "3 eV": 15, "5 eV": 10}, "colour_CIELAB": {"L*": 77, "a*": -1, "b*": 2, "C*": 3}, "sunlight_absorbed_by_an_opaque_piece_percent": 44, "daylight_through_a_10_nm_film_percent": 22, "width_of_hyperbolic_range_eV": 0.0, "absorption_of_a_small_sphere_in_water_um2_per_um3": {"400 to 700 nm": 14, "700 to 1350 nm": 5.2}, "mean_interband_ε2_from_800_to_2500_nm": 36}, "ground_state": {"method": "r²SCAN", "program": "dft", "energy_above_hull_meV_per_atom": 47, "magnetic_order": "ferrimagnetic"}, "notes_on_the_results": {"notes": ["The free electrons' plasma energy is 3.65 eV (3.9 across c and 3.1 along c). The plasmon is given for light polarised across c, where the crystal conducts best. That polarisation's ε₁ first rises through zero at 1.39 eV, but with an ε₂ of 23 that is too damped to count as a plasmon. The lowest zero that is sharp, or has little loss, is the plasmon at 15.09 eV.", "For light polarised across c, the ε₂ of the transitions between bands is already over 1 at 0.3 eV, the lowest energy that is looked at, so no onset is given. A clear window, in which it stays under 1 just above the plasmon, is looked for only where the plasmon lies under 5 eV.", "At 633 nm, depending on the polarisation, it reflects 48% across c and 57% along c, a contrast of 8 points by the unrounded values.", "The absorption of a small sphere of it in water has no strong, clear peak between 0.5 and 5 eV, but rises to 49 μm² per μm³ by 5 eV. The sphere's plasmon needs ε₁ near −3.5 and a small ε₂.", "From 2.03 eV to 2.67 eV, ε₁ is negative for one polarisation and positive for another, and that is the widest of several such stretches. But to count as hyperbolic it has to be larger in size than ε₂ in both, and no such range is 0.05 eV wide. Within that stretch it comes nearest at 2.28 eV, where ε is 4.0 + 19i across c and −3.7 + 20i along c.", "The remaining notes are on the crystal's structure and ground state.", "The crystal's relaxation moved far from the starting structure."]}, "run_times": {"this_property": ["r²SCAN single point with independent-particle optics (8 atoms, 864 k-points, 109 bands, k·p interpolation between the k-points, spin-polarised): 2.5 min on 4 vCPUs (AMD EPYC)."]}}